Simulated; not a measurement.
{"formula": "Sr2PtZn3Sn4", "space_group": "P-4m2", "property": "plasma frequency and Fermi velocity", "method": {"name": "r²SCAN", "program": "The DFT code and BoltzTraP2 26.3.1", "known_error": "In our tests on 28 metals, its plasma frequencies missed the measured ones by 13% in the median and were mostly too high, most of all in the magnets Fe and FeSn, at 1.7 and 2.6 times the measured."}, "notes": ["BoltzTraP2 interpolated the bands from 3759 irreducible k-points. The sums over the Fermi surface are at 300 K, without spin–orbit coupling. The plasma frequency is Drude's, unscreened. All electrons are taken to have one mean free path λ, which isn't calculated. Correlations that make electrons heavier are left out."], "structure": {"cell": {"a": 4.659, "c": 11.07}, "sites": [["Sr", "2g", 0, 0.5, 0.2371], ["Pt", "1a", 0, 0, 0], ["Zn", "1b", 0.5, 0.5, 0], ["Zn", "2g", 0, 0.5, 0.6382], ["Sn", "1c", 0.5, 0.5, 0.5], ["Sn", "1d", 0, 0, 0.5], ["Sn", "2g", 0, 0.5, 0.876]], "relaxed_in": "r²SCAN", "starting_structure": "a calculated one from the Alexandria database"}, "values": {"plasma_frequency_eV": 4.83, "rms_fermi_velocity_1e5_m_per_s": 7.8, "resistivity_times_mean_free_path_1e-16_ohm_m2": 18.0, "lowest_plasma_frequency_eV": 3.17, "highest_plasma_frequency_eV": 5.48, "resistivity_times_mean_free_path_along_best_axis_1e-16_ohm_m2": 14.2, "resistivity_times_mean_free_path_along_worst_axis_1e-16_ohm_m2": 38.8}, "ground_state": {"method": "r²SCAN", "program": "dft", "energy_above_hull_meV_per_atom": 59, "magnetic_order": "none"}, "notes_on_the_results": {"notes": ["The plasma frequency is 5.48 eV in the ab plane and 3.17 along c, with a root mean square of 4.83. On their own k-mesh, these sums have 0.35 states per eV and atom at the Fermi level.", "The resistivity times λ is 14.2 × 10⁻¹⁶ Ω m² in the ab plane and 38.8 along c, with a harmonic mean of 18.0."]}, "run_times": {"this_property": ["r²SCAN single point with band energies (10 atoms, 196 k-points, bands at 40 k-points): 29 s on 4 vCPUs (AMD EPYC).", "r²SCAN single point with band energies, 11 runs (10 atoms, 196 k-points): from 14 s (bands at 93 k-points) to 82 s (bands at 1,879 k-points) on 16 vCPUs (AMD EPYC), summing to 7.2 min.", "BoltzTraP2, band interpolation and Boltzmann transport, 5 runs (10 atoms): from 3 s (5 bands, 40 irreducible k-points) to 18 s (6 bands, 1,440 irreducible k-points) on 4 vCPUs (AMD EPYC), summing to 40 s.", "BoltzTraP2, band interpolation and Boltzmann transport (10 atoms, 6 bands, 3,759 irreducible k-points): 63 s on 32 vCPUs (Intel Xeon).", "Together these used 2.5 vCPU-hours."]}}